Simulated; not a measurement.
{"formula": "Ti2Mn2Ir2AlSi", "space_group": "P-4m2", "property": "Mössbauer parameters", "of": {"nucleus": "193Ir"}, "method": {"name": "r²SCAN", "program": "dft", "known_error": "These runs use the DFT code's usual PAW data, as the ground state did."}, "notes": ["The hyperfine field rests on the calculated magnetic order, leaves out its orbital and dipolar parts, which can be as large, and isn't given as a value. It has hardly been tested at this nucleus, and may be several times off.", "Spin–orbit coupling is left out, which can move the gradients at and beside Ir. In our tests it moved some heavy elements' by next to nothing, and Bi's in Bi₂Se₃ by over half.", "The gradients are those of the magnetic state, whose order, uneven filling of the orbitals or slight distortion can give a site a gradient or an asymmetry that the structure's symmetry forbids.", "Where the asymmetry is near 1, the signs and Vzz's axis say little.", "A range runs over a site's atoms, which the magnetic state makes differ.", "The remaining notes are on the crystal's structure and ground state.", "r²SCAN can give a metal moments that are too large, or that the real one lacks, and can choose the wrong order."], "caution": "The crystal's structure or ground state is in some doubt; see the notes after the results.", "structure": {"cell": {"a": 4.196, "c": 5.98}, "sites": [["Ti", "1a", 0, 0, 0], ["Ti", "1c", 0.5, 0.5, 0.5], ["Mn", "2g", 0, 0.5, 0.2554], ["Ir", "2g", 0, 0.5, 0.7463], ["Al", "1b", 0.5, 0.5, 0], ["Si", "1d", 0, 0, 0.5]], "relaxed_in": "r²SCAN", "starting_structure": "a calculated one from the Open Quantum Materials Database"}, "values": {"sites": {"Ir": {"isomer_shift_mm_per_s": {"from": 0.69, "to": 0.98}, "quadrupole_splitting_mm_per_s": {"from": 1.01, "to": 1.12}, "Vzz_1e21_V_per_m2": {"from": 5.99, "to": 7.15}, "asymmetry": {"from": 0.24, "to": 0.92}, "contact_hyperfine_field_T": null}}}, "ground_state": {"method": "r²SCAN", "program": "dft", "energy_above_hull_meV_per_atom": 67, "magnetic_order": "ferromagnetic"}, "notes_on_the_results": {"notes": ["The parameters are for atoms at rest. Velocities are for the γ ray of 73 keV. The splitting has the sign of eQVzz, for the ground level's tabulated quadrupole moment Q of +751 mb (Stone, IAEA, INDC(NDS)-0833, 2021).", "At Ir the calculation gives a contact hyperfine field of −21.2 to −0.7 T, counted as positive along the crystal's net spin moment.", "By Löwdin's projections in the DFT code, Ir's d orbitals hold 8.05 electrons, and dxy + dx²−y² − (dxz + dyz)/2 − dz² is 0.00, with z along the axis of Vzz. These counts move charge from anions to cations, so they compare only between sites with like neighbours, and to about 0.03 electron. A positive imbalance makes Vzz more positive, but uneven p orbitals, which aren't counted, often outweigh it.", "The isomer shift is against Ir metal, from the density at the nucleus by a straight line that is fitted to the measured shifts of 7 sites. So few sites make the known error itself unsure, and five of them are complex ions, which we calculated in salts of our own choice.", "The remaining notes are on the crystal's structure and ground state.", "In its magnetic order, a distortion strains the crystal by up to 0.2% and shifts atoms by up to 0.08 Å, which is averaged out in the structure that is given."]}, "run_times": {"this_property": ["r²SCAN single point with electric field gradients (16 atoms, 960 k-points, spin-polarised): 3.1 min on 16 vCPUs (Intel Xeon).", "r²SCAN single point with electric field gradients on a coarser k-mesh as a check (16 atoms, 432 k-points, spin-polarised): 3.2 min on 4 vCPUs (Intel Xeon).", "r²SCAN single point (16 atoms, 432 k-points, spin-polarised): 2.0 min on 16 vCPUs (AMD EPYC).", "Together these used 94 vCPU-minutes."]}}